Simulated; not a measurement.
{"formula": "SrCuMgF6", "space_group": "C2/c", "property": "electric field gradients and quadrupole couplings", "method": {"name": "r²SCAN+U (U = 3 eV on Cu)", "program": "dft", "known_error": "In our tests on 74 crystals, none a known magnet or with a U, 83 quadrupole couplings lay typically 10% from the measured ones, but small ones can be far off, and in four salts with nearly degenerate d orbitals Fe's Mössbauer splittings were mostly 1.6 to 3 times too large."}, "notes": ["The gradients are for atoms at rest. Vzz is the tensor's principal value of largest size. A coupling is the size of eQVzz/h, for the isotope's tabulated quadrupole moment Q (Stone, IAEA, INDC(NDS)-0833, 2021). A site's number counts its element's sites in the structure's order.", "The gradients are those of the magnetic state, whose order, uneven filling of the orbitals or slight distortion can give a site a gradient or an asymmetry that the structure's symmetry forbids. Where it makes a site's atoms differ, the largest is given. An NQR line leaves out the hyperfine field of that order, which would split it.", "The remaining notes are on the crystal's structure and ground state.", "In our tests on five chlorides and bromides, the gap in r²SCAN with a U was up to 1.5 eV too narrow. We have tested no fluoride, whose gap may be several eV too narrow.", "r²SCAN+U can choose the wrong magnetic order, or give one to a crystal that really has none.", "With a U, an order of the d orbitals can distort a crystal far more than it really does."], "caution": "Some of these results are doubtful; see the notes after them.", "values": {"sites": {"Sr": {"Vzz_1e21_V_per_m2": -3.75, "asymmetry": 0.71, "isotope": "87Sr", "quadrupole_coupling_size_MHz": 27.7, "highest_NQR_line_MHz": 4.42}, "Cu": {"Vzz_1e21_V_per_m2": 30.2, "asymmetry": 0.02, "Vzz_axis": "towards a neighbouring F", "isotope": "63Cu", "quadrupole_coupling_size_MHz": 161, "highest_NQR_line_MHz": 80.3}, "Mg": {"Vzz_1e21_V_per_m2": -0.53, "asymmetry": 0.65, "isotope": "25Mg", "quadrupole_coupling_size_MHz": 2.55, "highest_NQR_line_MHz": 0.715}, "F1": {"Vzz_1e21_V_per_m2": -3.77, "asymmetry": 0.78}, "F2": {"Vzz_1e21_V_per_m2": 7.18, "asymmetry": 0.63}, "F3": {"Vzz_1e21_V_per_m2": -3.74, "asymmetry": 0.85}}}, "structure": {"cell": {"a": 5.166, "b": 9.246, "c": 10.43, "beta": 91.26}, "sites": [["Sr", "4a", 0, 0, 0], ["Cu", "4e", 0, 0.334, 0.25], ["Mg", "4e", 0, 0.6658, 0.25], ["F", "8f", 0.1371, 0.4908, 0.6436], ["F", "8f", 0.1879, 0.1799, 0.6502], ["F", "8f", 0.1897, 0.184, 0.1389]], "relaxed_in": "r²SCAN+U (U = 3 eV on Cu)", "starting_structure": "a calculated one from the Alexandria database"}, "ground_state": {"method": "r²SCAN+U", "program": "dft", "energy_above_hull_meV_per_atom": 39, "magnetic_order": "ferromagnetic", "kind_of_order_is_decided_in_this_method": false}, "notes_on_the_results": {"notes": ["By Löwdin's projections, Cu's d orbitals hold 9.14 electrons, and dxy + dx²−y² − (dxz + dyz)/2 − dz² is +0.82, with z along the axis of Vzz. These counts move charge from anions to cations, so they compare only between sites with like neighbours, and to about 0.03 electron. A positive imbalance makes Vzz more positive, but uneven p orbitals, which aren't counted, often outweigh it.", "Where the asymmetry is near 1, Vzz's sign and axis say little.", "The remaining notes are on the crystal's structure and ground state.", "The crystal's relaxation began in space group P-31c with 18 atoms in the primitive cell, and didn't keep that symmetry.", "The magnetic order is undecided, since the lowest states are too close to rank with confidence.", "The gap depends on the order: in r²SCAN+U and on the same k-points, another state, with opposed spins and no net moment, has a gap that is 0.06 eV wider.", "The electrons with a U may settle in several states, and this is the lowest that a search found in this cell."]}, "run_times": {"this_property": ["r²SCAN+U single point with electric field gradients (18 atoms, 144 k-points, spin-polarised): 25 s on 16 vCPUs (AMD EPYC).", "r²SCAN+U single point (18 atoms, 144 k-points, spin-polarised): 35 s on 16 vCPUs (AMD EPYC).", "Together these used 16 vCPU-minutes."]}}